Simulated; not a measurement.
{"formula": "Ga3Bi2", "space_group": "R-3c", "property": "relaxed structure and formation energy", "method": {"name": "r²SCAN+rVV10", "program": "our DFT code"}, "notes": ["The values with spin–orbit coupling rest on a further run, with no atom moved. All the others leave it out. In our tests on six compounds, our DFT code and VASP differed by 0.01 eV per atom on average in the coupling's effect on the formation energy.", "The hull is built from a list of measured and predicted phases of these elements, in the same method. Most of those were relaxed by a learned potential and then loosely by DFT, which in a few left the potential's cell as it was.", "Without spin–orbit coupling, which lowers free atoms of Tl, Pb, Bi and Po, the cohesive energy is too high.", "The states at the Fermi level are averaged over about 0.1 eV.", "The formation energy is relative to α-Ga and rhombohedral Bi.", "Our list of phases has no other structure of this formula, so none was compared."], "structure": {"cell": {"a": 7.306, "c": 17.172}, "sites": [["Ga", "18e", 0.2252, 0, 0.25], ["Bi", "12c", 0, 0, 0.1006]], "relaxed_in": "r²SCAN+rVV10", "before_relaxation": {"source": "a calculated one from the Alexandria database", "space_group": "R-3c", "cell": {"a": 7.525, "c": 17.041}, "sites": [["Ga", "18e", 0.2307, 0, 0.25], ["Bi", "12c", 0, 0, 0.1009]]}}, "values": {"formation_energy_eV_per_atom": 0.178, "energy_above_hull_meV_per_atom": 178, "cohesive_energy_eV_per_atom": 2.66, "band_gap_eV": 0.0, "states_at_fermi_level_per_eV_per_atom": 0.34, "unenhanced_sommerfeld_coefficient_mJ_per_K2_per_mol_of_atoms": 0.8, "density_g_per_cm3": 7.87, "volume_Å3_per_atom": 26.46, "magnetic_order": "none", "formation_energy_with_spin_orbit_eV_per_atom": 0.196, "band_gap_with_spin_orbit_eV": 0.0, "states_at_fermi_level_with_spin_orbit_per_eV_per_atom": 0.29, "dimensions_of_bonding": 3, "is_polar": false, "nearest_neighbours_Å": {"Ga–Ga": 2.85, "Ga–Bi": 2.93}, "neighbours": {"Ga": "2 Ga at 2.85 Å and 4 Bi (2 at 2.93 and 2 at 3.05 Å)", "Bi": "6 Ga (3 at 2.93 and 3 at 3.05 Å) and 1 Bi at 3.46 Å"}, "lowest_mixture_of_other_formulas": [{"formula": "Ga", "share_of_atoms": 0.6}, {"formula": "Bi", "share_of_atoms": 0.4}], "energy_above_that_mixture_meV_per_atom": 178}, "notes_on_the_results": {"notes": ["DFT reaches this structure both by itself and after a learned potential has taken the relaxation's first steps. No distortion of lower symmetry was looked for, except any that an order of spins or orbitals brings, so the crystal may be unstable against one.", "No moments survive from a start with parallel spins."], "on_the_method": {"known_error": "On compounds with a large volume per atom in our tests, it missed measured formation enthalpies by 0.06 eV per atom and volumes by 1.7% on average. Its competing phases and elements may have used any of our builds. Put on one zero, their energies agreed within 0.13 meV per atom in nine of ten, but about one magnetic run in fifty ended in another state."}}, "run_times": {"relaxation_and_ground_state": ["The learned potential PET-MAD, first guess at the structure, which DFT may not use (10 atoms): 11 s on 4 vCPUs (AMD EPYC).", "Our DFT code, r²SCAN+rVV10 single point, 5 runs (10 atoms): from 10 s (3×3×3 k-mesh, spin-polarised) to 27 s (5×5×5 k-mesh, spin-polarised, light settings) on 4 vCPUs (Intel Xeon), summing to 78 s.", "Our DFT code, r²SCAN+rVV10 relaxation, 3 runs (10 atoms): from 10 s (5×5×5 k-mesh, 7 steps) to 21 s (7×7×7 k-mesh, 7 steps) on 16 vCPUs (Intel Xeon), summing to 45 s.", "Our DFT code, r²SCAN+rVV10 relaxation (10 atoms, 4×4×4 k-mesh, 6 steps): 19 s on 4 vCPUs (Intel Xeon).", "Our DFT code, r²SCAN+rVV10 single point with band energies (10 atoms, 6×6×6 k-mesh, bands at 111 k-points): 20 s on 16 vCPUs (Intel Xeon).", "Our DFT code, r²SCAN+rVV10 single point with density of states (10 atoms, 4×4×4 k-mesh, 8×8×8 k-mesh for the density of states): 8 s on 16 vCPUs (Intel Xeon).", "Our DFT code, r²SCAN+rVV10+SOC single point with density of states (10 atoms, 4×4×4 k-mesh, 8×8×8 k-mesh for the density of states): 17 s on 16 vCPUs (Intel Xeon).", "Together these used 31 vCPU-minutes."]}}